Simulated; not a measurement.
{"formula": "Mg2Si2AsP3", "space_group": "C2", "property": "shifts of the vibrations at Γ with pressure", "method": {"name": "harmonic modes at Γ, from force constants by perturbation theory in r²SCAN, in cells with 2% less and more volume, with the shape and atoms relaxed", "program": "The DFT code, with our own scripts for the modes and their slopes", "known_error": "In our tests on 14 insulators without moments, half of 62 measured slopes, all under 10 cm⁻¹ per GPa, were met within 0.4, and nine in ten within 1.1."}, "notes": ["A Grüneisen parameter is −d ln ν/d ln V, and a slope is that times the frequency over the bulk modulus, both at zero pressure and 0 K.", "In our tests, two codes' Grüneisen parameters differed by up to 0.15 for lines above 170 cm⁻¹, and mostly by up to 0.4 for those from 90 to 150, and none under 90 was compared. For a line near 90 cm⁻¹ that pressure softens fast, they were −5.9 and −4.4.", "Polar modes are taken at their transverse frequencies.", "The cell's angles change too, so the axes' changes needn't add up to the volume's.", "The remaining notes are on the crystal's structure and ground state.", "The gap in r²SCAN is typically 20 to 30% too narrow, by our tests."], "values": {"highest_mode_slope_cm-1_per_GPa": 8.3, "highest_mode_gruneisen_parameter": 1.31, "least_gruneisen_parameter_of_modes_from_50_cm-1": -1.3, "modes": [{"frequency_cm-1": 114, "symmetry": "B", "allowed_in": "Raman and infrared", "gruneisen_parameter": -1.1, "slope_cm-1_per_GPa": -1.7, "kinetic_energy_and_motion": "As 37%, P 30%, Mg 25%"}, {"frequency_cm-1": 119, "symmetry": "A", "allowed_in": "Raman and infrared", "gruneisen_parameter": -1.3, "slope_cm-1_per_GPa": -2.0, "kinetic_energy_and_motion": "P 40%, Mg 34%, As 21%"}, {"frequency_cm-1": 157, "symmetry": "B", "allowed_in": "Raman and infrared", "gruneisen_parameter": -0.2, "slope_cm-1_per_GPa": -0.5, "kinetic_energy_and_motion": "Mg 41%, As 24%, P 20%"}, {"frequency_cm-1": 168, "symmetry": "A", "allowed_in": "Raman and infrared", "gruneisen_parameter": -0.2, "slope_cm-1_per_GPa": -0.5, "kinetic_energy_and_motion": "Mg 55%, P 24%"}, {"frequency_cm-1": 178, "symmetry": "B", "allowed_in": "Raman and infrared", "gruneisen_parameter": -0.14, "slope_cm-1_per_GPa": -0.3, "kinetic_energy_and_motion": "Si 31%, P 30%, As 23%"}, {"frequency_cm-1": 202, "symmetry": "A", "allowed_in": "Raman and infrared", "gruneisen_parameter": -0.16, "slope_cm-1_per_GPa": -0.4, "kinetic_energy_and_motion": "P 46%, Si 35%, Mg 17%"}, {"frequency_cm-1": 244, "symmetry": "B", "allowed_in": "Raman and infrared", "gruneisen_parameter": 0.82, "slope_cm-1_per_GPa": 2.7, "kinetic_energy_and_motion": "P 50%, Mg 26%, As 24%"}, {"frequency_cm-1": 268, "symmetry": "A", "allowed_in": "Raman and infrared", "gruneisen_parameter": 1.23, "slope_cm-1_per_GPa": 4.4, "kinetic_energy_and_motion": "Mg 42%, As 33%, P 25%"}, {"frequency_cm-1": 303, "symmetry": "B", "allowed_in": "Raman and infrared", "gruneisen_parameter": 1.24, "slope_cm-1_per_GPa": 5.0, "kinetic_energy_and_motion": "P 46%, Mg 42%"}, {"frequency_cm-1": 311, "symmetry": "B", "allowed_in": "Raman and infrared", "gruneisen_parameter": 1.47, "slope_cm-1_per_GPa": 6.1, "kinetic_energy_and_motion": "Mg 53%, P 24%, Si 16%"}, {"frequency_cm-1": 314, "symmetry": "A", "allowed_in": "Raman and infrared", "gruneisen_parameter": 1.21, "slope_cm-1_per_GPa": 5.1, "kinetic_energy_and_motion": "Mg 41%, P 41%, Si 18%"}, {"frequency_cm-1": 326, "symmetry": "B", "allowed_in": "Raman and infrared", "gruneisen_parameter": 1.21, "slope_cm-1_per_GPa": 5.3, "kinetic_energy_and_motion": "P 41%, Si 26%, Mg 18%"}, {"frequency_cm-1": 328, "symmetry": "A", "allowed_in": "Raman and infrared", "gruneisen_parameter": 1.77, "slope_cm-1_per_GPa": 7.8, "kinetic_energy_and_motion": "Mg 58%, P 41%"}, {"frequency_cm-1": 342, "symmetry": "B", "allowed_in": "Raman and infrared", "gruneisen_parameter": 1.31, "slope_cm-1_per_GPa": 6.0, "kinetic_energy_and_motion": "P 53%, Mg 41%"}, {"frequency_cm-1": 356, "symmetry": "A", "allowed_in": "Raman and infrared", "gruneisen_parameter": 0.89, "slope_cm-1_per_GPa": 4.2, "kinetic_energy_and_motion": "P 45%, Mg 34%, Si 20%"}, {"frequency_cm-1": 413, "symmetry": "A", "allowed_in": "Raman and infrared", "gruneisen_parameter": 1.13, "slope_cm-1_per_GPa": 6.2, "kinetic_energy_and_motion": "Si 76%, P 18%; stretches Si–As"}, {"frequency_cm-1": 425, "symmetry": "B", "allowed_in": "Raman and infrared", "gruneisen_parameter": 1.39, "slope_cm-1_per_GPa": 7.9, "kinetic_energy_and_motion": "P 48%, Si 46%; stretches Si–P and Si–As"}, {"frequency_cm-1": 449, "symmetry": "A", "allowed_in": "Raman and infrared", "gruneisen_parameter": 1.35, "slope_cm-1_per_GPa": 8.1, "kinetic_energy_and_motion": "Si 59%, P 40%; stretches Si–P"}, {"frequency_cm-1": 456, "symmetry": "B", "allowed_in": "Raman and infrared", "gruneisen_parameter": 1.32, "slope_cm-1_per_GPa": 8.0, "kinetic_energy_and_motion": "Si 57%, P 41%; stretches Si–P"}, {"frequency_cm-1": 472, "symmetry": "A", "allowed_in": "Raman and infrared", "gruneisen_parameter": 1.34, "slope_cm-1_per_GPa": 8.5, "kinetic_energy_and_motion": "Si 53%, P 46%; stretches Si–P"}, {"frequency_cm-1": 475, "symmetry": "B", "allowed_in": "Raman and infrared", "gruneisen_parameter": 1.31, "slope_cm-1_per_GPa": 8.3, "kinetic_energy_and_motion": "Si 51%, P 48%; stretches Si–P"}], "bulk_modulus_GPa": 75, "percent_change_of_axes_for_1_percent_of_volume": {"a": 0.45, "b": 0.24, "c": 0.24}}, "structure": {"cell": {"a": 11.771, "b": 5.752, "c": 5.788, "beta": 118.86}, "sites": [["Mg", "4c", 0.129, 0, 0.8723], ["Si", "4c", 0.127, 0.512, 0.3821], ["As", "2a", 0, 0.2937, 0], ["P", "2b", 0, 0.7171, 0.5], ["P", "4c", 0.2502, 0.2594, 0.7063]], "relaxed_in": "r²SCAN", "starting_structure": "a calculated one from the Open Quantum Materials Database"}, "ground_state": {"method": "r²SCAN", "program": "dft", "energy_above_hull_meV_per_atom": 3, "magnetic_order": "none"}, "notes_on_the_results": {"notes": ["A separate calculation of its harmonic spectrum, by frozen waves, found no imaginary mode at its own wavevectors."]}, "run_times": {"this_property": ["r²SCAN relaxation in a fixed cell, 7 runs (8 atoms, 245 k-points): from 10 s (1 step) to 21 s (4 steps) on 16 vCPUs (AMD EPYC), summing to 1.8 min.", "r²SCAN DFPT Γ-point phonons with their ground state, 3 runs (8 atoms, 96 k-points): 17 to 21 s each on 16 vCPUs (AMD EPYC), summing to 56 s.", "Together these used 43 vCPU-minutes."]}}